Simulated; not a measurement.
{"formula": "BaHf(BO3)2", "space_group": "R-3c", "property": "lattice thermal conductivity", "of": {"temperature_K": 600}, "method": {"name": "the phonons' Boltzmann equation with three-phonon, four-phonon and isotope scattering, and wave-like tunnelling between branches, on forces from r²SCAN", "program": "The DFT code, phono3py 4.13 and FourPhonon 1.3, with our own scripts for the force constants", "known_error": "In our tests near 300 K, some in PBEsol, crystals that were too anharmonic for this method or had imaginary modes came out at 0.3 to 4 times the measured value."}, "notes": ["Wavevectors q are in the reciprocal axes of the conventional cell.", "The values leave out spin–orbit coupling.", "The remaining notes are on the crystal's structure and ground state.", "The gap in r²SCAN is typically 20 to 30% too narrow, by our tests."], "caution": "Some of these results are doubtful; see the notes after them.", "structure": {"cell": {"a": 5.155, "c": 33.952}, "sites": [["Ba", "6a", 0, 0, 0.25], ["Hf", "6b", 0, 0, 0], ["B", "12c", 0, 0, 0.1312], ["O", "36f", 0.0334, 0.4593, 0.2971]], "relaxed_in": "r²SCAN", "starting_structure": "a measured one from the Crystallography Open Database"}, "values": {"conductivity_W_per_m_K": null}, "ground_state": {"method": "r²SCAN", "program": "dft", "energy_above_hull_meV_per_atom": 0, "magnetic_order": "none"}, "notes_on_the_results": {"notes": ["The conductivity isn't settled, since at 600 K the calculated widths of its phonons are on average 8.8% of their frequencies, and we trust this perturbation theory only up to 8%. Without four-phonon scattering, whose calculated rates are unsure once they are so high, the mean width would be 5.2%. The fitted force constants give no imaginary phonon.", "The solution itself came to 1.27 W/(m K), as a mean over directions. That and the figures below may be far off, and count as no values. In our tests, crystals that were too anharmonic mostly came out at 0.4 to 0.9 times their measured conductivities, but CuI at 4 times. The force constants were fitted to the forces in 70 randomly displaced supercells, with Born charges found by perturbation theory with r²SCAN.", "By direction, the solution came to 1.45 W/(m K) in the plane of a and b, and 0.90 along c.", "The heat capacity is 2.71 MJ/(m³ K). In displacements as large as classical thermal motion's, the cubic forces are 19% of the harmonic ones. The strongest bonds set that figure, which says little of a loosely held atom. Over all the modes, most of which carry little heat, the phonons' widths are on average 8.8% of their frequencies, and would be 5.2% without four-phonon scattering. Four-phonon collisions make 37% of the scattering of those that carry the heat.", "Half of the heat is carried by phonons below 66 cm⁻¹, and nine tenths below 329, in a spectrum that reaches 1401 and whose widest gap runs from 758 to 994. Half is carried by free paths of over 2.2 nm, in modes that hold 1.7% of the heat capacity. Half is carried by phonons that are faster than 2.2 km/s, and half by those that live longer than 1.2 ps. These medians follow whichever modes still carry the heat, so more scattering can raise them.", "By frequency, in steps of 100 cm⁻¹ from zero, the shares of the heat are 65, 18, 6, 6, 1, 0 and 1%, with 4% above 700. By branch, counted from the lowest at each wavevector, the first 6 carry 21, 12, 11, 4, 6 and 5%, and the other 54 together 41%.", "These are the 8 modes with the largest shares of the heat on this mesh of 441 wavevectors, each with its number of equivalent wavevectors, its frequency, speed and lifetime, and their joint share: branch 3 at q = (0, 0, 1/3), ×2, 13 cm⁻¹, 4.0 km/s, 59 ps, 4.7%; branch 1 at q = (0, 1/7, 1/3), ×6, 21 cm⁻¹, 2.2 km/s, 8.2 ps, 2.4%; branch 2 at q = (0, 1/7, 1/3), ×6, 36 cm⁻¹, 2.7 km/s, 5.3 ps, 2.3%; branch 1 at q = (1/7, 0, 1/3), ×6, 23 cm⁻¹, 2.4 km/s, 6.3 ps, 2.2%; branch 1 at q = (0, 1/7, 2/3), ×6, 27 cm⁻¹, 2.4 km/s, 7.9 ps, 2.2%; branch 2 at q = (0, 1/7, 2/3), ×6, 36 cm⁻¹, 2.5 km/s, 6.5 ps, 2.1%; branch 1 at q = (1/7, 0, 2/3), ×6, 29 cm⁻¹, 2.5 km/s, 5.9 ps, 1.8%; branch 6 at q = (1/7, 0, 1/3), ×6, 66 cm⁻¹, 4.6 km/s, 1.4 ps, 1.8%. The modes nearest Γ also stand for the longer waves that the mesh misses, so their shares, and those of the lowest frequencies, depend on the mesh. The four-phonon rates are sampled at random, so the lifetime and share of a mode that is scattered mostly that way can be far off.", "It would be 46% higher without four-phonon scattering, 1% higher with one isotope of each element, and 1% lower by relaxation times, which treat every collision as resisting the flow. Tunnelling between modes gives 43% of it, or 0.54 W/(m K), which is left out of the shares of the heat above. In grains of 100 nm, whose walls scatter every phonon, it is 1.21 W/(m K), or 95% as much. Of the heat in those grains, tunnelling aside, half is carried below 66 cm⁻¹ and nine tenths below 338, and the lowest three branches carry 41%. With the bulk crystal's tunnelling, the conductivity within such a grain is 1.41 W/(m K) along a, 1.41 along b and 0.81 along c. Tunnelling isn't calculated again for the mean values without four-phonon scattering, with one isotope of each element and in grains, but is held at 0.54 W/(m K).", "By the fitted force constants, the lowest optical mode at Γ is 50 cm⁻¹, moving the atoms mostly perpendicular to c, with 62% of its kinetic energy on Hf and 31% on O; and the lowest mode of the waves that double the cell, at q = (0, 0, 3/2), is 27 cm⁻¹, moving the atoms mostly perpendicular to c, with 42% of its kinetic energy on Hf, 28% on Ba and 25% on O. Under 40 cm⁻¹ the fit can be off by tens of cm⁻¹, and can hide a weak instability.", "At 600 K its phonons are strongly damped. Heat then also shifts their frequencies, which is left out, and can change the value by a third or more.", "A separate calculation of its harmonic spectrum, by frozen waves, found no imaginary mode at its own wavevectors.", "The remaining notes are on the crystal's structure and ground state.", "The crystal's relaxation began in space group R3c with 20 atoms in the primitive cell, and ended within 0.03 Å of the higher symmetry of space group R-3c."]}, "run_times": {"this_property": ["Drawing of randomly displaced supercells: 2 s on 4 vCPUs (AMD EPYC).", "r²SCAN single point, 60 runs: from 9 s (100 atoms, 2 k-points) to 24 s (100 atoms, 2×2×2 k-mesh) on 16 vCPUs (AMD EPYC), summing to 12 min.", "r²SCAN single point, 14 runs (60 atoms): from 12 s (3 k-points) to 24 s (4 k-points) on 4 vCPUs (AMD EPYC), summing to 4.1 min.", "r²SCAN DFPT permittivity and Born charges with their ground state (20 atoms, 49 k-points, further k-points of its own for the field's response): 38 s on 4 vCPUs (Intel Xeon 6975P-C).", "phono3py and FourPhonon, phonon Boltzmann transport with three-phonon scattering and randomly sampled four-phonon processes, after a fit of force constants to given forces (20 atoms, 441 three-phonon q-points): 6.9 min on 16 vCPUs (AMD EPYC).", "Together these used 5.4 vCPU-hours."]}}